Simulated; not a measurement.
{"material": "amorphous Ni₅₅Ir₁₈P₁₈Ta₉", "nominal_atomic_percent": {"Ir": 18.0, "Ni": 55.0, "P": 18.0, "Ta": 9.0}, "how_its_cells_were_made": "The learned potential PET-MAD-S 1.6 cooled 6 melts of about 100 atoms (starting temperature 2200 to 2400 K) at 24 to 26 K/ps, with its pressure corrected to DFT's, to 45% of their starting temperature, and then to 300 K in a few ps. VASP, in r²SCAN at one k-point, without spin, then relaxed each glass's atoms and volume at 0 K. So fast a quench leaves more disorder than a real glass has, and the composition may really crystallise or unmix.", "cell": "Number 2 of 6. One cell's values scatter about the glass's.", "atoms_in_the_cell": {"Ir": 19, "Ni": 56, "P": 18, "Ta": 9}, "structure": {"method": "A learned potential's quench, relaxed in r²SCAN by VASP.", "cubic_cell_side_angstrom": 10.824, "positions_angstrom": {"Ir": [[0.41, 2.61, 9.11], [2.18, 4.71, 2.66], [9.43, 5.92, 3.17], [2.03, 3.24, 6.93], [10.14, 1.97, 4.56], [7.03, 6.76, 0.67], [6.42, 2.77, 4.34], [1.77, 10.33, 1.3], [8.11, 9.72, 2.92], [3.73, 7.38, 6.81], [1.89, 7.98, 4.8], [6.46, 5.33, 5.66], [6.07, 10.36, 0.9], [9.31, 5.99, 7.2], [5.73, 8.23, 2.68], [3.91, 3.25, 0.87], [8.7, 0.08, 0.47], [7.77, 3.95, 2.1], [2.41, 5.99, 8.81]], "Ni": [[3.43, 6.92, 2.84], [1.75, 2.02, 2.26], [9.14, 3.78, 8.85], [5.77, 8.92, 7.87], [4.45, 4.94, 7.43], [7.21, 4.25, 10.49], [8.84, 10.33, 7.39], [6.0, 3.08, 6.82], [3.89, 2.49, 3.5], [7.63, 7.5, 8.81], [9.58, 7.2, 0.01], [7.11, 4.92, 8.08], [8.4, 2.14, 6.74], [10.33, 9.15, 1.15], [9.47, 4.81, 0.56], [4.46, 9.62, 5.66], [10.3, 3.58, 6.66], [2.85, 3.32, 9.27], [6.68, 5.95, 3.18], [2.7, 6.42, 0.55], [6.32, 7.93, 5.4], [0.55, 4.32, 4.59], [2.18, 10.52, 6.19], [2.23, 1.54, 10.8], [5.55, 6.08, 9.52], [4.47, 5.02, 4.22], [10.41, 3.48, 2.47], [0.92, 7.44, 7.18], [9.56, 9.12, 9.43], [3.99, 7.96, 9.45], [7.31, 10.03, 9.48], [5.92, 1.95, 1.83], [6.61, 0.74, 7.88], [10.55, 0.72, 2.18], [10.39, 8.4, 3.54], [1.53, 8.04, 2.05], [0.44, 6.1, 1.29], [5.23, 1.08, 5.8], [5.27, 3.36, 9.29], [3.87, 0.64, 1.83], [9.54, 2.45, 0.39], [3.41, 9.47, 3.35], [1.77, 1.85, 4.76], [8.53, 8.93, 5.4], [0.02, 5.55, 9.52], [1.19, 10.4, 3.84], [2.16, 1.05, 8.28], [0.73, 9.69, 8.15], [2.71, 10.08, 9.76], [4.27, 0.04, 7.85], [0.03, 9.41, 5.86], [4.86, 5.71, 1.37], [6.97, 1.71, 10.46], [8.93, 1.27, 9.01], [7.88, 0.57, 5.05], [2.24, 5.63, 5.89]], "P": [[8.66, 7.76, 1.91], [4.34, 7.69, 4.55], [7.29, 2.75, 8.58], [9.83, 10.5, 4.26], [6.06, 8.44, 10.22], [3.91, 4.99, 10.25], [8.34, 6.74, 5.13], [9.69, 8.3, 7.4], [2.76, 3.79, 4.8], [0.69, 5.21, 7.4], [5.91, 6.72, 7.4], [8.56, 5.75, 9.62], [5.47, 3.99, 2.54], [0.85, 6.4, 3.57], [6.65, 10.05, 6.22], [2.82, 9.19, 7.82], [3.42, 0.5, 4.5], [4.09, 2.26, 7.59]], "Ta": [[8.3, 1.58, 2.62], [0.02, 1.08, 6.92], [5.78, 10.81, 3.51], [3.87, 8.83, 0.93], [0.19, 0.27, 10.2], [1.13, 7.98, 10.25], [1.13, 3.84, 0.45], [8.6, 4.06, 4.83], [4.58, 1.02, 10.2]]}}, "density": {"method": "The volume that VASP's r²SCAN gave after the learned potential's quench.", "known_error": "Against 31 measured amorphous metals it was 3% high on average, and its root-mean-square error in a change was 9%.", "g_per_cm3": 11.9}, "resistivity": {"method": "Calculated by the Kubo–Greenwood formula, in r²SCAN without spin, by our plane-wave PAW DFT code, at 500 eV on a shifted 3×3×3 mesh. The formula's delta function is broadened to a half-width of 0.1 eV at 1/e of its height. The conductivity is averaged over the axes. The structure is VASP's relaxed one, with no thermal motion, so the temperature enters only by the Fermi function. Spin–orbit coupling, localisation beyond the cell, and a real sample's impurities, voids and surfaces are left out.", "known_error": "It narrowly missed our bar on 93 measured amorphous metals with under 40% of Mn, Fe and Co. It was about 10% low on average, and the root-mean-square error of the logarithm was 26% (32% among films), against 53% for one constant. By a split made afterwards, the 71 that are based on transition metals give 21% against 28%, with 83% of clearly different pairs in the right order, where our bar is 85%. All ten that measure over 300 µΩ cm came out at 0.4 to 0.7 of that. Only one of the 93 held nitrogen, and none was a boride or phosphide of an early transition metal.", "at_300_k_microohm_cm": 160.0, "at_other_broadenings_microohm_cm": {"0.05 eV": 171.0, "0.2 eV": 155.0, "0.4 eV": 154.0}, "notes_on_the_results": {"cautions": ["Among the checked alloys that were calculated at 100 to 200 µΩ cm, one constant did as well as this method (22%), so a small difference from another such alloy may not be real."]}}, "density_of_states": {"method": "Our sums over the same levels, in r²SCAN without spin, by our plane-wave PAW DFT code, each broadened by exp(−x²/s²) with s = 0.15 eV, and counting both spins.", "known_error": "It wasn't checked against measurements. A measured Sommerfeld coefficient is larger than the bare one, by the electrons' coupling to vibrations and spins.", "at_the_fermi_level_per_ev_and_atom": 0.66}, "run_times": ["r²SCAN ground state and Kubo–Greenwood sums in our DFT code (102 atoms): 263 s on 16 vCPUs (AMD EPYC)."]}